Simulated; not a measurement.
{"formula": "Zr2Mo3Cr", "space_group": "R-3m", "property": "orbital make-up of the electronic states", "method": {"name": "r²SCAN, with Löwdin's projections of the states", "program": "our DFT code", "known_error": "In our tests on 61 crystals, our DFT code and VASP agreed within 0.05 eV on a centre and 1 point on a share nine times in ten, but another choice of orbitals often changes a share by 10 to 60% of itself, and typically moves a centre by 0.1 eV, or by 0.3 for an early metal's d and 0.7 for a metal's p."}, "notes": ["Our DFT code projects the states on free atoms' orbitals, made orthogonal by Löwdin's method, and our own script averages over energy, so counts and shares are approximate.", "A shell's centre is the mean energy of the middle 80% of its filled states, over all its element's atoms, and its marks are the means around their 10% and 90% points. Its count includes its share of the bonds, so a formally empty shell has one too.", "Energies are from the Fermi level, and states are counted down to −17 eV. A shell may have gaps between its marks, so its centre is a mean and needn't be a level. Weight in a distant band can pull a mark far out, and the centre too.", "Densities of states are of both spins, and are converged to about 5%, except beside narrow peaks and in dips. Those at the Fermi level are averaged over about 0.1 eV, so beside a steep edge they take in its tail.", "The rest of the states lies in shells that aren't named, such as most elements' outer s, or in no orbital, as between the atoms. Most metals' empty p shells aren't projected on, so their neighbours' counts and shares take in part of that weight.", "The remaining notes are on the crystal's structure and ground state.", "r²SCAN puts the magnetic metals Cr, Fe and Co too low in energy beside many of their compounds, so one that has been made can seem unstable, most of all where that element is among its competing phases.", "r²SCAN can give a metal moments that are too large, or that the real one lacks, and can choose the wrong order."], "values": {"filled_shells": {"Zr 4d": {"electrons_per_atom": 2.9, "centre_eV": -1.67, "lower_mark_eV": -3.6, "upper_mark_eV": -0.4}, "Mo 4d": {"electrons_per_atom": 5.3, "centre_eV": -2.19, "lower_mark_eV": -3.8, "upper_mark_eV": -0.7}, "Cr 3d": {"electrons_per_atom": 5.0, "centre_eV": -1.81, "lower_mark_eV": -3.3, "upper_mark_eV": -0.6}}, "states_at_the_fermi_level_per_eV_per_atom": 0.56, "mean_states_per_eV_per_atom_in_ranges_from_the_fermi_level": {"−1.5 to 0 eV": 1.27, "−0.3 to 0 eV": 0.69, "0 to 0.3 eV": 0.52, "0 to 1.5 eV": 0.89}, "shares_at_the_fermi_level_percent": {"Mo 4d": 41, "Zr 4d": 28, "Cr 3d": 16, "the rest": 15}, "states_at_the_fermi_level_per_eV_per_atom_of_its_element": {"Zr 4d": 0.47, "Mo 4d": 0.46, "Cr 3d": 0.54}}, "structure": {"cell": {"a": 5.25, "c": 13.356}, "sites": [["Zr", "6c", 0, 0, 0.3753], ["Mo", "9d", 0.5, 0, 0.5], ["Cr", "3a", 0, 0, 0]], "relaxed_in": "r²SCAN", "starting_structure": "a calculated one from the Alexandria database"}, "ground_state": {"method": "r²SCAN", "program": "our DFT code", "energy_above_hull_meV_per_atom": 35, "magnetic_order": "antiferromagnetic"}, "notes_on_the_results": {"notes": ["Within 1.5 eV of the Fermi level the density of states, per eV and atom and averaged over about 0.1 eV, is highest (1.85) at −1.00 eV. It stays above half of that from −2.58 to −0.43 eV, which reaches beyond those 1.5 eV. Within 1.5 eV of the Fermi level it is lowest (0.51) at +0.20 eV."]}, "run_times": {"this_property": ["Our DFT code, r²SCAN single point with density of states (12 atoms, 8×8×8 k-mesh, 15×15×15 k-mesh for the density of states, spin-polarised): 59 s on 16 vCPUs (AMD EPYC)."]}}